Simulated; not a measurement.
{"formula": "BeSe", "space_group": "P4_2/mnm", "property": "Bader charges", "method": {"name": "r²SCAN, with Bader's analysis of the density", "program": "our DFT code", "known_error": "In our tests on over 100 crystals, our DFT code's and VASP's mean charges of an element differed by 0.01 e in the median, and by about 0.3 e at most, in perchlorates, where our DFT code's match a calculation with all the electrons."}, "notes": ["A Bader charge is not an oxidation state: in a salt it's usually smaller, and in an alloy it also counts how the atoms share the space.", "Our own script averages the atoms' charges, and gives any maximum of the density on a bond between two like atoms of a non-metal or metalloid to those atoms.", "The remaining notes are on the crystal's structure and ground state.", "The gap in r²SCAN is typically 20 to 30% too narrow, by our tests."], "structure": {"cell": {"a": 6.267, "c": 3.666}, "sites": [["Be", "4f", 0.1691, 0.1691, 0], ["Se", "4g", 0.191, 0.809, 0]], "relaxed_in": "r²SCAN", "starting_structure": "a calculated one from the Alexandria database"}, "values": {"mean_charges_e": {"Be": 1.64, "Se": -1.64}, "mean_basin_volumes_Å3": {"Be": 2.3, "Se": 33.7}}, "ground_state": {"method": "r²SCAN", "program": "our DFT code", "energy_above_hull_meV_per_atom": 62, "magnetic_order": "none"}, "notes_on_the_results": {"notes": ["The remaining notes are on the crystal's structure and ground state.", "The crystal lies 62 meV per atom above another structure of this formula, one from the Materials Project in space group F-43m."]}, "run_times": {"this_property": ["Our DFT code, r²SCAN single point with Bader charges (8 atoms, 250 k-points): 18 s on 4 vCPUs (AMD EPYC)."]}}